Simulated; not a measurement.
{"material": "amorphous Si₉₂B₈ at 2.429 g/cm³", "family": "covalent amorphous films", "design": {"base": "Si", "second": "B", "second_percent": 8, "third": null, "third_percent": 0, "fourth": null, "fourth_percent": 0, "packing": 104}, "nominal_atomic_percent": {"B": 8.0, "Si": 92.0}, "method": "One cell of this glass, which learned potentials quenched from the melt and DFT then relaxed. One cell's values scatter about the glass's. Springs hindered gas molecules from forming while it was hot, and where there is Si they also hinder any O from bonding to C or H. The density is an input. So fast a quench leaves far more dangling bonds than a real film has, and the composition may really crystallise or unmix. VASP then calculated the cells in r²SCAN+rVV10 at one k-point, without spin. A cell counts as relaxed if no force is over 0.15 eV/Å. A learned potential proposes how the ions follow a strain or a field, and directions in which it slides are pinned. That can leave one cell's modulus a fifth too high. The moduli are Voigt's averages, an upper bound. Neighbours are counted within 0.4 Å of the sum of their covalent radii but not across four-membered rings, and their means are over the atoms other than hydrogen. The mean bond length averages each kind of bond's median, and leaves out bonds to hydrogen. The formation energy is from the elements' crystals and molecules, whose runs had their own cutoff and k-meshes, with no correction. The electrons' responses are plain r²SCAN's. The spectrum is of independent electrons on a finer mesh, with the empty bands raised by HSE06's shift. The index is at 633 nm, from ε∞ in a finite field, with that spectrum's dispersion. A defect's absorption can pull a cell's index below √ε∞.", "check_against_measurements": {"summary": "Against measurements on deposited films, at their measured densities, this method's mean error, and its root-mean-square error in a change, were: Young's modulus 15% high and 31% (9 cases, and 4 with no value); index 31% high and 76% (10 cases, and 7 with no value); dielectric constant κ 4% low and 23% (13 cases, and 1 with no value). Over amorphous materials of all sorts, they were 1% high and 2% for 50 bond lengths, and 1% high and 13% for 53 coordination numbers. The index did no better than predicting no change. No formation energy or thermal conductivity was compared.", "properties": {"Young's modulus": {"bar": "missed, with an error in a change of 31%, against a bar of 22% and 143% for predicting no change", "least_change_taken_as_resolved": "37%"}, "dielectric constant κ": {"bar": "missed, with an error in a change of 23%, against a bar of 15% and 40% for predicting no change", "least_change_taken_as_resolved": "27%"}, "mean bond length": {"bar": "missed, with an error in a change of 2.7% among films, against a bar of 2% and 22% for predicting no change", "least_change_taken_as_resolved": "4%"}, "mean coordination number": {"bar": "missed, with an error in a change of 13% (15% among films), against a bar of 10% and 69% for predicting no change", "least_change_taken_as_resolved": "17%"}}, "failed": {"refractive index": "an error in a change of 76%, against a bar of 3.5% and 18% for predicting no change"}}, "atoms_in_the_cell": {"B": 8, "Si": 92}, "density_g_per_cm3": 2.429, "youngs_modulus_gpa": 127.713, "mean_coordination": 4.04, "mean_bond_length_angstrom": 2.302, "formation_energy_ev_per_atom": 0.296, "pressure_gpa": 1.059, "bulk_modulus_gpa": 85.197, "shear_modulus_gpa": 51.079, "hse06_gap_between_levels_at_gamma_ev": 0.612, "failures": ["It gave no response to a field. Its ε∞ was very uneven or far too large, as a level in the gap can make it, and is left out."], "structure_from_the_learned_potential": {"cubic_cell_side_angstrom": 12.222, "positions_angstrom": {"B": [[10.19, 10.943, 1.336], [1.915, 4.388, 10.205], [11.446, 11.93, 0.664], [0.913, 5.685, 10.167], [7.012, 10.382, 7.566], [10.002, 6.892, 9.55], [5.354, 8.115, 5.638], [8.852, 5.123, 4.923]], "Si": [[4.334, 4.662, 3.63], [11.69, 4.566, 7.104], [0.87, 11.08, 12.111], [11.404, 5.522, 9.239], [5.511, 11.562, 4.271], [5.285, 6.116, 2.056], [2.035, 7.321, 1.17], [7.63, 3.565, 4.707], [7.546, 6.085, 1.506], [4.873, 0.765, 7.744], [6.833, 9.931, 9.523], [10.685, 0.854, 11.395], [10.24, 0.789, 5.788], [2.643, 5.806, 4.731], [2.442, 5.686, 8.6], [10.421, 7.672, 2.818], [3.163, 4.015, 11.68], [10.561, 7.994, 11.094], [10.361, 10.012, 3.085], [5.616, 4.397, 5.546], [5.703, 8.415, 2.276], [2.416, 2.629, 6.615], [8.315, 0.96, 11.648], [1.157, 2.517, 10.035], [0.074, 3.945, 3.636], [4.656, 2.946, 7.105], [3.703, 11.446, 6.378], [5.875, 11.661, 1.09], [1.657, 9.167, 4.585], [9.636, 2.773, 8.881], [1.71, 4.779, 6.634], [8.567, 0.746, 9.287], [4.726, 6.072, 8.717], [1.036, 1.388, 8.006], [5.506, 9.943, 6.358], [8.453, 6.554, 3.589], [11.1, 6.556, 0.747], [4.306, 0.745, 10.1], [3.828, 6.067, 0.292], [8.623, 10.858, 10.617], [1.142, 0.346, 3.559], [6.852, 7.844, 10.655], [7.098, 0.165, 7.587], [2.007, 9.567, 9.156], [5.955, 6.533, 6.699], [6.858, 8.248, 4.239], [11.961, 7.975, 6.713], [6.987, 2.822, 0.109], [5.28, 1.146, 2.747], [7.416, 8.288, 0.654], [2.897, 11.094, 4.063], [8.328, 11.829, 1.402], [10.671, 11.432, 9.657], [8.313, 4.711, 12.049], [4.348, 10.295, 2.289], [8.286, 6.047, 10.115], [5.08, 2.827, 10.938], [1.106, 6.061, 3.026], [3.61, 9.413, 10.929], [2.537, 9.634, 0.836], [10.414, 11.266, 7.355], [11.942, 7.196, 4.491], [9.769, 7.578, 7.659], [1.754, 2.382, 4.4], [8.791, 9.65, 6.976], [3.342, 7.861, 5.585], [1.731, 11.372, 7.68], [4.633, 7.309, 10.698], [10.52, 4.274, 0.374], [3.453, 2.62, 2.818], [2.218, 0.74, 11.267], [6.977, 2.724, 2.524], [11.561, 11.472, 4.508], [7.931, 4.404, 8.487], [7.837, 11.965, 3.999], [11.182, 3.087, 10.651], [10.826, 5.095, 5.067], [8.569, 9.839, 4.622], [5.302, 11.063, 10.982], [8.912, 1.492, 2.664], [0.091, 9.556, 10.494], [5.652, 3.958, 8.976], [10.875, 2.795, 2.194], [8.296, 5.91, 6.707], [11.243, 2.284, 7.222], [0.181, 10.266, 6.34], [0.205, 1.2, 1.583], [2.226, 2.307, 0.819], [0.696, 7.165, 11.507], [7.98, 1.36, 5.685], [1.976, 7.773, 7.611], [9.349, 9.552, 0.198]]}}, "structure_relaxed_by_dft": {"cubic_cell_side_angstrom": 12.222, "positions_angstrom": {"B": [[10.038, 11.339, 1.504], [1.945, 4.365, 10.231], [11.443, 12.05, 0.65], [0.973, 5.677, 10.189], [7.019, 10.381, 7.573], [10.014, 6.92, 9.585], [5.353, 8.095, 5.645], [8.917, 5.162, 4.903]], "Si": [[4.35, 4.67, 3.641], [11.715, 4.628, 7.146], [0.808, 11.081, 12.118], [11.406, 5.514, 9.317], [5.572, 11.541, 4.181], [5.3, 6.114, 2.08], [2.028, 7.223, 1.226], [7.748, 3.53, 4.607], [7.559, 6.134, 1.54], [4.879, 0.773, 7.687], [6.78, 9.925, 9.533], [10.679, 0.918, 11.376], [10.232, 0.759, 5.868], [2.645, 5.757, 4.768], [2.484, 5.679, 8.627], [10.403, 7.81, 2.745], [3.211, 4.014, 11.675], [10.556, 8.046, 11.131], [10.275, 10.134, 3.11], [5.718, 4.342, 5.48], [5.684, 8.418, 2.317], [2.472, 2.612, 6.617], [8.318, 1.186, 11.534], [1.126, 2.513, 10.029], [0.089, 3.883, 3.689], [4.718, 2.961, 7.07], [3.709, 11.405, 6.33], [5.583, 11.686, 1.006], [1.613, 9.113, 4.659], [9.636, 2.801, 8.855], [1.742, 4.74, 6.674], [8.544, 0.797, 9.287], [4.769, 6.068, 8.723], [1.063, 1.397, 7.994], [5.525, 9.922, 6.346], [8.495, 6.6, 3.591], [11.114, 6.628, 0.733], [4.263, 0.754, 10.046], [3.865, 6.053, 0.312], [8.574, 10.782, 10.678], [1.116, 0.382, 3.542], [6.858, 7.865, 10.693], [7.097, 0.18, 7.615], [1.937, 9.542, 9.121], [5.977, 6.495, 6.67], [6.876, 8.252, 4.26], [11.941, 7.923, 6.671], [7.007, 2.925, 0.134], [5.312, 1.177, 2.7], [7.383, 8.332, 0.71], [2.812, 11.083, 4.036], [7.958, 11.618, 0.739], [10.552, 11.531, 9.682], [8.337, 4.795, 12.075], [4.244, 10.218, 2.297], [8.297, 6.072, 10.121], [5.106, 2.81, 10.947], [1.086, 5.98, 3.079], [3.51, 9.358, 10.913], [2.417, 9.556, 0.831], [10.408, 11.227, 7.405], [12.017, 7.425, 4.355], [9.764, 7.552, 7.683], [1.821, 2.364, 4.415], [8.808, 9.612, 7.033], [3.339, 7.817, 5.581], [1.75, 11.374, 7.668], [4.635, 7.309, 10.714], [10.52, 4.285, 0.44], [3.497, 2.637, 2.789], [2.196, 0.729, 11.252], [7.26, 2.44, 2.462], [11.565, 11.517, 4.55], [7.947, 4.425, 8.48], [7.895, 11.951, 4.158], [11.176, 3.156, 10.649], [10.876, 5.072, 5.094], [8.574, 9.806, 4.712], [5.163, 11.032, 10.915], [9.092, 0.883, 2.487], [0.137, 9.442, 10.592], [5.676, 3.939, 8.976], [10.816, 2.746, 2.278], [8.313, 5.91, 6.695], [11.272, 2.338, 7.204], [0.166, 10.268, 6.362], [0.244, 1.292, 1.572], [2.27, 2.304, 0.791], [0.776, 7.186, 11.488], [7.988, 1.398, 5.756], [1.963, 7.722, 7.597], [9.325, 9.646, 0.435]]}}, "run_times": ["melt and quenches on learned NEPs in LAMMPS, and an anneal on PET-MAD-S 1.6, 6 runs (100 atoms): 1,949 to 3,816 s each on 4 vCPUs (AMD EPYC, Intel Xeon).", "r²SCAN+rVV10 relaxation in VASP, 6 runs (100 atoms): 294 to 1,524 s each on 16 vCPUs (AMD EPYC, Intel Xeon).", "r²SCAN response to a field in VASP, with no result, 2 runs: 31 to 55 s each on 16 vCPUs (AMD EPYC, Intel Xeon).", "r²SCAN+rVV10 elastic constants in VASP, 6 runs (100 atoms): 483 to 884 s each on 16 vCPUs (AMD EPYC, Intel Xeon).", "HSE06 levels in VASP, 4 runs (100 atoms): 59 to 107 s each on 16 vCPUs (AMD EPYC, Intel Xeon).", "r²SCAN optical spectrum in VASP, 4 runs (100 atoms): 259 to 448 s each on 16 vCPUs (AMD EPYC, Intel Xeon).", "r²SCAN response to a field in VASP, 2 runs (100 atoms): 1,039 to 2,044 s each on 16 vCPUs (AMD EPYC, Intel Xeon).", "r²SCAN+rVV10 force constants in VASP, 2 runs (100 atoms): 418 to 453 s each on 16 vCPUs (AMD EPYC)."]}